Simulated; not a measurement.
{"formula": "Rb3IrO4", "space_group": "I4/mmm", "property": "magnetic ground state among collinear orders", "method": {"name": "r²SCAN", "program": "The DFT code, and the DFT code for spin–orbit coupling, in r²SCAN's locally collinear form", "known_error": "On insulators without a U in our tests, it told rightly whether a magnet has a net moment or is an antiferromagnet in 124 of 135, missed measured ordered moments by 0.4 μB on average, and gave an order to 9 of 22 that really have none. Its competing phases and elements may have used any of our builds. Put on one zero, their energies agreed within 0.13 meV per atom in nine of ten, but about one magnetic run in fifty ended in another state."}, "notes": ["The moments are spins alone, and a site's is that within a sphere whose radius is about 0.4 of its atom's shortest bond. That holds only a third to three quarters of a 4d or 5d ion's spin.", "The values with spin–orbit coupling rest on a further run, with no atom moved and the spins started along c. All the others leave it out.", "The magnetic orders were compared without spin–orbit coupling, which is strong on Ir, and can change which is lowest."], "caution": "Some of these results are doubtful; see the notes after them.", "values": {"magnetic_order": "antiferromagnetic", "kind_of_order_is_decided_in_this_method": false, "net_moment_μB_per_formula_unit": 0.0, "site_moments_μB": {"Ir": [0.67, -0.67], "O": [0.22, -0.22]}, "with_spin_orbit": {"sizes_of_spin_moments_μB": {"Ir": 0.61, "O": 0.2}}, "without_it_on_the_same_k_points": {"sizes_of_spin_moments_μB": {"Ir": 0.67, "O": 0.22}}, "list_of_orders": [{"order": "the ground state's order (spins opposed in half of the Ir–Ir pairs at 5.93 Å, half at 6.54 Å and all at 7.42 Å)", "energy_meV_per_magnetic_atom": -0.8}, {"order": "spins opposed in half of the Ir–Ir pairs at 5.93 Å, all at 6.54 Å and all at 7.42 Å", "energy_meV_per_magnetic_atom": -0.7}, {"order": "spins opposed in half of the Ir–Ir pairs at 5.93 Å, all at 6.54 Å and none at 7.42 Å", "energy_meV_per_magnetic_atom": -0.6}, {"order": "spins opposed in all of the Ir–Ir pairs at 5.93 Å, none at 6.54 Å and none at 7.42 Å", "energy_meV_per_magnetic_atom": -0.5}, {"order": "parallel spins", "energy_meV_per_magnetic_atom": 0}]}, "structure": {"cell": {"a": 6.542, "c": 7.416}, "sites": [["Rb", "2a", 0, 0, 0], ["Rb", "4d", 0, 0.5, 0.25], ["Ir", "2b", 0, 0, 0.5], ["O", "8h", 0.2999, 0.2999, 0]], "relaxed_in": "r²SCAN", "starting_structure": "a calculated one, made by putting other elements into a structure from the Materials Project or the Crystallography Open Database and relaxing it with the learned potential PET-OMat"}, "ground_state": {"method": "r²SCAN", "program": "The DFT code, and the DFT code for spin–orbit coupling, in r²SCAN's locally collinear form", "energy_above_hull_meV_per_atom": 0}, "notes_on_the_results": {"notes": ["By their coarse meshes of k-points, the list's energies can be several meV off.", "The lowest orders that were compared lie within 1 meV per magnetic atom of each other, so in this method the crystal would order only below about 10 K, if at all, unless other pairs of spins couple more strongly.", "The magnetic order is undecided, since the lowest states are too close to rank with confidence. One of them has a net moment of 2.0 μB per formula unit, and the values are for another. Spins are opposed in half of the Ir–Ir pairs at 5.93 Å and in half at 6.54 Å. The spins form alternating (101) layers, 4.9 Å apart.", "This is the lowest state found from seven collinear starts. The list's distances and energies, per Ir, are from rougher runs with fewer k-points, on the structure relaxed from parallel spins. With the full k-points, and relaxed only where that promised a gain, this state lies 0.8 meV per Ir below parallel spins. Relaxing this order promised next to no gain, so its structure is the one to which the parallel start relaxed. The gap depends on the order: in r²SCAN and on the same k-points, another state, with a net moment of 2.0 μB per formula unit, has a gap that is 0.18 eV narrower. The list leaves out further states, from −0.3 up.", "Without a U, the gap in r²SCAN of a compound with moments on an open d shell can be several times too narrow.", "The two runs' gaps are 0.51 eV with the coupling and 0.55 eV without it, and the gap that is given adds that change to the ground state's own.", "With spin–orbit coupling, Ir's spin density can point many ways within each atom, and r²SCAN has no unique form for that. The run with it takes the locally collinear form, which follows the spin's direction at each point. The gap and Ir's spin can depend strongly on that choice, and on the code. The projected form, which is the DFT code's default and takes only the spin along one axis, tends to give narrower gaps, and the multicollinear form wider ones. None is known to be the most accurate.", "The integral of the spin density's size, whatever its direction, is 2.15 μB per formula unit with the coupling and 2.21 without it."]}}